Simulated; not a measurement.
{"formula": "NbRhIrZn", "space_group": "F-43m", "property": "Mössbauer parameters", "of": {"nucleus": "193Ir"}, "method": {"name": "r²SCAN", "program": "our DFT code", "known_error": "In our tests its isomer shifts missed 7 measured ones by 0.12 mm/s on average, of a range of 2.5, but none was in an alloy."}, "notes": ["The parameters are for atoms at rest. They are calculated with harder PAW data than usual. Velocities are for the γ ray of 73 keV.", "The hyperfine field rests on the calculated magnetic order, leaves out its orbital and dipolar parts, which can be as large, and isn't given as a value. It has hardly been tested at this nucleus, and may be several times off.", "The isomer shift is against Ir metal, from the density at the nucleus by a straight line that is fitted to the measured shifts of 7 sites. So few sites make the known error itself unsure, and five of them are complex ions, which we calculated in salts of our own choice.", "The values leave out spin–orbit coupling.", "The remaining notes are on the crystal's structure and ground state.", "The magnetic orders were compared without spin–orbit coupling, which is strong on Rh, and can change which is lowest."], "caution": "The crystal's structure or ground state is in some doubt; see the notes after the results.", "values": {"sites": {"Ir": {"isomer_shift_mm_per_s": 0.65, "quadrupole_splitting_mm_per_s": 0, "contact_hyperfine_field_T": null}}}, "structure": {"cell": {"a": 6.195}, "sites": [["Nb", "4a", 0, 0, 0], ["Rh", "4c", 0.25, 0.25, 0.25], ["Ir", "4d", 0.75, 0.75, 0.75], ["Zn", "4b", 0.5, 0.5, 0.5]], "relaxed_in": "r²SCAN", "starting_structure": "a calculated one from the Alexandria database"}, "ground_state": {"method": "r²SCAN", "program": "our DFT code", "energy_above_hull_meV_per_atom": 72, "magnetic_order": "ferromagnetic"}, "repeats": [{"of": "a Mössbauer calculation", "report": ["Where the record gives no value, any figure that this repeat has for it isn't a value either.", "Mössbauer parameters of ¹⁹³Ir, by VASP in r²SCAN, for the crystal at rest. Every atom is held where it was in our DFT code's calculation of the quadrupole splitting.", "Ir: no quadrupole splitting.", "By ABINIT in r²SCAN, with every atom held where it was in our DFT code's calculation, the isomer shift of ¹⁹³Ir is +0.61 mm/s at Ir. ABINIT freezes the core electrons, so it has a straight-line calibration of its own, which misses 7 measured sites by 0.18 mm/s on average.", "ABINIT's shift is for our DFT code's structure, and comes from a line of its own, fitted to nearly the same measured crystals. The number of sites follows from the structure, which the repeat holds, so it isn't checked."]}], "notes_on_the_results": {"notes": ["At Ir the calculation gives a contact hyperfine field of +141.3 T, counted as positive along the crystal's net spin moment.", "By Löwdin's projections, Ir's d orbitals hold 8.10 electrons. These counts move charge from anions to cations, so they compare only between sites with like neighbours, and to about 0.03 electron.", "The remaining notes are on the crystal's structure and ground state.", "DFT often gives a metal weak moments that the real one lacks, so this one's may not be real."]}, "run_times": {"this_property": ["Our DFT code, r²SCAN single point with electric field gradients (4 atoms, 26×26×26 k-mesh, spin-polarised, 800 eV cutoff): 3.0 min on 16 vCPUs (Intel Xeon).", "Our DFT code, r²SCAN single point with electric field gradients (4 atoms, 19×19×19 k-mesh, spin-polarised, 800 eV cutoff): 7.1 min on 4 vCPUs (Intel Xeon).", "Our DFT code, r²SCAN single point (4 atoms, 16×16×16 k-mesh, spin-polarised): 60 s on 4 vCPUs (Intel Xeon).", "Together these used 80 vCPU-minutes."]}}